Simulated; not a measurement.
{"series": "Crystals in Fd-3m with 4 Bi and 2 X in the primitive cell: Hall coefficients", "what_changes": "the element X, and at times its site or the structure's type", "about": "These values are gathered from the members' own records, and the series may have further members that aren't given here. A pair of members is compared in the methods that have both. The methods disagree on it if two put it in opposite orders, each by more than any stated margin, and it's otherwise too close to tell if one is within that margin. Signs are counted likewise. A percentage is null where the mean size is within the margin. Agreement between methods doesn't show that they're right.", "quantities": [{"quantity": "the mean weak-field Hall coefficient at 295 K, for equal mean free paths, in 1e-10 m³/C", "methods_and_checks": ["Plane-wave PAW DFT, on perfect crystals at zero pressure, some of which may really be disordered, or stable only at another pressure or temperature. The main method is r²SCAN. Every method takes the main one's 0 K lattice. The transport is semiclassical, and the scattering isn't calculated: all states are assumed to have equal paths. The mean is a third of the Hall tensor's trace, and is negative for electrons. Our Hall coefficients missed their lab check, which was fixed beforehand for equal paths. In 15 nonmagnetic compounds at room temperature, two of them silicides and none an aluminide, the main method's differed from the measured ones by a median 59%, with one sign wrong, and 5 of 14 elements' signs were wrong too. For equal times the compounds' differed by 57%, with no sign wrong. With the phonons' own scattering they differed by 39%, with no sign wrong, in the 14 that gave a value. Most of the measurements are of films or were read off figures, and three doubtful ones were left out. Other studies of three of our worst misses, which we looked for only afterwards, differ from those used by up to tenfold and lie nearer to ours, so these figures may overstate our errors up to twofold."], "members": [{"member": "KBi2 (Fd-3m)", "note": "Dispersion may matter to its structure, and was left out, so any weakly bound layers or chains may lie too far apart. In HSE06 the program warned of a possible lower state, with a gap or unpaired spins, though true metals can get that warning too. None was searched for. In r²SCAN its bands' parts of the mean Hall coefficient for equal paths nearly cancel, so unequal scattering could change even its sign.", "r²SCAN": -0.612, "PBEsol": -0.734, "LAK": -0.603, "HSE06": -0.645, "r²SCAN with spin–orbit coupling": -3.15}, {"member": "RbBi2 (Fd-3m)", "note": "Dispersion may matter to its structure, and was left out, so any weakly bound layers or chains may lie too far apart. In HSE06 the program warned of a possible lower state, with a gap or unpaired spins, though true metals can get that warning too. None was searched for. In r²SCAN its bands' parts of the mean Hall coefficient for equal paths nearly cancel, so unequal scattering could change even its sign.", "r²SCAN": -0.554, "PBEsol": -0.617, "LAK": -0.554, "HSE06": -0.578, "r²SCAN with spin–orbit coupling": -3.17}, {"member": "CsBi2 (Fd-3m)", "note": "Dispersion may matter to its structure, and was left out, so any weakly bound layers or chains may lie too far apart. In HSE06 the program warned of a possible lower state, with a gap or unpaired spins, though true metals can get that warning too. None was searched for. In r²SCAN its bands' parts of the mean Hall coefficient for equal paths nearly cancel, so unequal scattering could change even its sign.", "r²SCAN": -0.429, "PBEsol": -0.441, "LAK": -0.45, "HSE06": -0.438, "r²SCAN with spin–orbit coupling": -3.49}], "agreement": {"margin": 0.05, "all methods": {"on_each_member's_sign": {"agree": 3, "disagree": 0}, "on_each_pair's_order": {"agree": 0, "disagree": 2, "too_close_to_tell": 1}}, "PBEsol against r²SCAN": {"on_each_member's_sign": {"agree": 3, "disagree": 0}, "on_each_pair's_order": {"agree": 3, "disagree": 0}, "mean_difference": -0.0657, "mean_absolute_difference_as_percent_of_the_mean_size": 12.4, "mean_absolute_difference_in_changes_between_members_as_percent_of_their_mean_size": 60.1}, "LAK against r²SCAN": {"on_each_member's_sign": {"agree": 3, "disagree": 0}, "on_each_pair's_order": {"agree": 2, "disagree": 0, "too_close_to_tell": 1}, "mean_difference": -0.004, "mean_absolute_difference_as_percent_of_the_mean_size": 1.9, "mean_absolute_difference_in_changes_between_members_as_percent_of_their_mean_size": 16.4}, "HSE06 against r²SCAN": {"on_each_member's_sign": {"agree": 3, "disagree": 0}, "on_each_pair's_order": {"agree": 3, "disagree": 0}, "mean_difference": -0.022, "mean_absolute_difference_as_percent_of_the_mean_size": 4.1, "mean_absolute_difference_in_changes_between_members_as_percent_of_their_mean_size": 13.1}, "r²SCAN with spin–orbit coupling against r²SCAN": {"on_each_member's_sign": {"agree": 3, "disagree": 0}, "on_each_pair's_order": {"agree": 0, "disagree": 2, "too_close_to_tell": 1}, "mean_difference": -2.74, "mean_absolute_difference_as_percent_of_the_mean_size": 515.0, "mean_absolute_difference_in_changes_between_members_as_percent_of_their_mean_size": 285.8}}}, {"quantity": "the mean weak-field Hall coefficient at 295 K, for equal relaxation times, in 1e-10 m³/C", "methods_and_checks": ["Plane-wave PAW DFT, on perfect crystals at zero pressure, some of which may really be disordered, or stable only at another pressure or temperature. The main method is r²SCAN. Every method takes the main one's 0 K lattice. The transport is semiclassical, and the scattering isn't calculated: all states are assumed to have equal times. The mean is a third of the Hall tensor's trace, and is negative for electrons. Our Hall coefficients missed their lab check, which was fixed beforehand for equal paths. In 15 nonmagnetic compounds at room temperature, two of them silicides and none an aluminide, the main method's differed from the measured ones by a median 59%, with one sign wrong, and 5 of 14 elements' signs were wrong too. For equal times the compounds' differed by 57%, with no sign wrong. With the phonons' own scattering they differed by 39%, with no sign wrong, in the 14 that gave a value. Most of the measurements are of films or were read off figures, and three doubtful ones were left out. Other studies of three of our worst misses, which we looked for only afterwards, differ from those used by up to tenfold and lie nearer to ours, so these figures may overstate our errors up to twofold."], "members": [{"member": "KBi2 (Fd-3m)", "note": "Dispersion may matter to its structure, and was left out, so any weakly bound layers or chains may lie too far apart. In HSE06 the program warned of a possible lower state, with a gap or unpaired spins, though true metals can get that warning too. None was searched for. In r²SCAN its bands' parts of the mean Hall coefficient for equal paths nearly cancel, so unequal scattering could change even its sign.", "r²SCAN": -0.841, "PBEsol": -0.509, "LAK": -0.83, "HSE06": -0.731, "r²SCAN with spin–orbit coupling": -1.06}, {"member": "RbBi2 (Fd-3m)", "note": "Dispersion may matter to its structure, and was left out, so any weakly bound layers or chains may lie too far apart. In HSE06 the program warned of a possible lower state, with a gap or unpaired spins, though true metals can get that warning too. None was searched for. In r²SCAN its bands' parts of the mean Hall coefficient for equal paths nearly cancel, so unequal scattering could change even its sign.", "r²SCAN": -0.794, "PBEsol": -0.431, "LAK": -0.783, "HSE06": -0.722, "r²SCAN with spin–orbit coupling": -0.615}, {"member": "CsBi2 (Fd-3m)", "note": "Dispersion may matter to its structure, and was left out, so any weakly bound layers or chains may lie too far apart. In HSE06 the program warned of a possible lower state, with a gap or unpaired spins, though true metals can get that warning too. None was searched for. In r²SCAN its bands' parts of the mean Hall coefficient for equal paths nearly cancel, so unequal scattering could change even its sign.", "r²SCAN": -0.727, "PBEsol": -0.079, "LAK": -0.731, "HSE06": -0.58, "r²SCAN with spin–orbit coupling": 0.393}], "agreement": {"margin": 0.05, "all methods": {"on_each_member's_sign": {"agree": 2, "disagree": 1}, "on_each_pair's_order": {"agree": 2, "disagree": 0, "too_close_to_tell": 1}}, "PBEsol against r²SCAN": {"on_each_member's_sign": {"agree": 3, "disagree": 0}, "on_each_pair's_order": {"agree": 2, "disagree": 0, "too_close_to_tell": 1}, "mean_difference": 0.448, "mean_absolute_difference_as_percent_of_the_mean_size": 56.9, "mean_absolute_difference_in_changes_between_members_as_percent_of_their_mean_size": 277.2}, "LAK against r²SCAN": {"on_each_member's_sign": {"agree": 3, "disagree": 0}, "on_each_pair's_order": {"agree": 2, "disagree": 0, "too_close_to_tell": 1}, "mean_difference": 0.006, "mean_absolute_difference_as_percent_of_the_mean_size": 1.1, "mean_absolute_difference_in_changes_between_members_as_percent_of_their_mean_size": 13.2}, "HSE06 against r²SCAN": {"on_each_member's_sign": {"agree": 3, "disagree": 0}, "on_each_pair's_order": {"agree": 2, "disagree": 0, "too_close_to_tell": 1}, "mean_difference": 0.11, "mean_absolute_difference_as_percent_of_the_mean_size": 13.9, "mean_absolute_difference_in_changes_between_members_as_percent_of_their_mean_size": 65.8}, "r²SCAN with spin–orbit coupling against r²SCAN": {"on_each_member's_sign": {"agree": 2, "disagree": 1}, "on_each_pair's_order": {"agree": 2, "disagree": 0, "too_close_to_tell": 1}, "mean_difference": 0.36, "mean_absolute_difference_as_percent_of_the_mean_size": 64.3, "mean_absolute_difference_in_changes_between_members_as_percent_of_their_mean_size": 1174.6}}}, {"quantity": "the transverse magnetoresistance at 295 K, in 10 T and for a path of 10 nm, in %", "methods_and_checks": ["Plane-wave PAW DFT, on perfect crystals at zero pressure, some of which may really be disordered, or stable only at another pressure or temperature. The main method is r²SCAN. Every method takes the main one's 0 K lattice. The transport is semiclassical, and the scattering isn't calculated: all states are assumed to have equal paths. It's a mean over three axes at right angles, and has no lab check."], "members": [{"member": "KBi2 (Fd-3m)", "note": "Dispersion may matter to its structure, and was left out, so any weakly bound layers or chains may lie too far apart. In HSE06 the program warned of a possible lower state, with a gap or unpaired spins, though true metals can get that warning too. None was searched for.", "r²SCAN": 3.6, "PBEsol": 3.3, "LAK": 3.6, "HSE06": 3.5, "r²SCAN with spin–orbit coupling": 1.4}, {"member": "RbBi2 (Fd-3m)", "note": "Dispersion may matter to its structure, and was left out, so any weakly bound layers or chains may lie too far apart. In HSE06 the program warned of a possible lower state, with a gap or unpaired spins, though true metals can get that warning too. None was searched for.", "r²SCAN": 3.6, "PBEsol": 3.4, "LAK": 3.7, "HSE06": 3.6, "r²SCAN with spin–orbit coupling": 1.4}, {"member": "CsBi2 (Fd-3m)", "note": "Dispersion may matter to its structure, and was left out, so any weakly bound layers or chains may lie too far apart. In HSE06 the program warned of a possible lower state, with a gap or unpaired spins, though true metals can get that warning too. None was searched for.", "r²SCAN": 3.6, "PBEsol": 3.3, "LAK": 3.7, "HSE06": 3.6, "r²SCAN with spin–orbit coupling": 1.4}], "agreement": {"margin": 0.01, "all methods": {"on_each_member's_sign": {"agree": 3, "disagree": 0}, "on_each_pair's_order": {"agree": 0, "disagree": 0, "too_close_to_tell": 3}}, "PBEsol against r²SCAN": {"on_each_member's_sign": {"agree": 3, "disagree": 0}, "on_each_pair's_order": {"agree": 0, "disagree": 0, "too_close_to_tell": 3}, "mean_difference": -0.267, "mean_absolute_difference_as_percent_of_the_mean_size": 7.4, "mean_absolute_difference_in_changes_between_members_as_percent_of_their_mean_size": null}, "LAK against r²SCAN": {"on_each_member's_sign": {"agree": 3, "disagree": 0}, "on_each_pair's_order": {"agree": 0, "disagree": 0, "too_close_to_tell": 3}, "mean_difference": 0.0667, "mean_absolute_difference_as_percent_of_the_mean_size": 1.9, "mean_absolute_difference_in_changes_between_members_as_percent_of_their_mean_size": null}, "HSE06 against r²SCAN": {"on_each_member's_sign": {"agree": 3, "disagree": 0}, "on_each_pair's_order": {"agree": 0, "disagree": 0, "too_close_to_tell": 3}, "mean_difference": -0.0333, "mean_absolute_difference_as_percent_of_the_mean_size": 0.9, "mean_absolute_difference_in_changes_between_members_as_percent_of_their_mean_size": null}, "r²SCAN with spin–orbit coupling against r²SCAN": {"on_each_member's_sign": {"agree": 3, "disagree": 0}, "on_each_pair's_order": {"agree": 0, "disagree": 0, "too_close_to_tell": 3}, "mean_difference": -2.2, "mean_absolute_difference_as_percent_of_the_mean_size": 61.1, "mean_absolute_difference_in_changes_between_members_as_percent_of_their_mean_size": null}}}]}